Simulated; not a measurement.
{"formula": "Ag2MnCr2S6", "space_group": "C2/m", "property": "refractive index and optical absorption", "method": {"name": "r²SCAN by independent particles, moved to HSE06's gap, without excitons, local fields, phonons or spin–orbit coupling", "program": "dft", "known_error": "We have no test on magnets, and in our tests on 54 other crystals with direct gaps over 1.2 eV, it missed the refractive index measured below the gap by 3% on average."}, "notes": ["In a magnet one shift for all transitions is crude, and those within an ion's own shell, which colour many such crystals, are missing.", "HSE06 can open a false gap in a magnetic chalcogenide, pnictide or intermetallic compound of V, Cr, Fe, Co or Ni that is really a metal, or make a real gap far too wide: in one of our tests three times the measured one.", "The onsets share the error of HSE06's gap. In our tests on 44 magnetic insulators of 3d metals, HSE06 missed the measured gap, mostly an edge of absorption, by 0.7 eV on average, and was usually too wide.", "The remaining notes are on the crystal's structure and ground state.", "A non-collinear magnetic order, of which none was calculated, may be lower.", "r²SCAN can choose the wrong magnetic order, or give one to a crystal that really has none."], "caution": "Some of these results are doubtful; see the notes after them.", "values": {"refractive_index_at_long_wavelengths": 3.03, "electronic_permittivity": 9.21, "refractive_index_at_589_nm": 3.15, "refractive_index_at_589_nm_by_polarisation": {"at 25° from c": 2.54, "at 16° from a": 3.33, "along b": 3.5}, "birefringence_at_long_wavelengths": 0.209, "birefringence_at_589_nm": 0.958, "abbe_number": null, "onset_of_direct_absorption_at_1_per_μm_eV": 1.41, "onset_above_band_gap_eV": 0.27, "onset_of_direct_absorption_at_10_per_μm_eV": 1.72, "direct_absorption_at_589_nm_per_μm": 20, "efficiency_of_an_ideal_solar_cell_0.5_μm_thick_by_direct_absorption_percent": 25.4}, "structure": {"cell": {"a": 6.039, "b": 10.418, "c": 7.238, "beta": 98.15}, "sites": [["Ag", "4g", 0, 0.1524, 0], ["Mn", "2c", 0, 0, 0.5], ["Cr", "4h", 0, 0.3385, 0.5], ["S", "4i", 0.356, 0, 0.6825], ["S", "8j", 0.1337, 0.165, 0.3228]], "relaxed_in": "r²SCAN", "starting_structure": "a calculated one from the Alexandria database"}, "ground_state": {"method": "r²SCAN", "program": "dft", "energy_above_hull_meV_per_atom": 35, "magnetic_order": "antiferromagnetic"}, "notes_on_the_results": {"notes": ["Every transition is moved up by 0.35 eV, which makes the least direct gap 1.33 eV, as in HSE06. The band gap in HSE06 is 1.14 eV, and without phonons nothing is absorbed between the two.", "The transition across r²SCAN's least direct gap is forbidden or nearly so: its Kane energy 2|p|²/m is under 0.01 eV. The first transition at that point whose mean Kane energy is 1 eV or more lies 1.78 eV higher.", "Some polarisation reaches 1 per μm at 1.36 eV, and at 1.61 eV all of them do, a spread of 0.25 eV. The first polarisation lies at 40° from c and the last at 30° from c, 69° apart.", "Up to 8 eV, the mean ε₂, smoothed, has peaks of 6.0 at 2.0 eV and 9.6 at 3.1 eV.", "Light of 589 nm lies above the direct gap, so the index there is the real part of a complex one, which we haven't tested and which can change fast with the wavelength. The mean index rises by 0.1861 from 656 to 486 nm, for an Abbe number of 11.6, which doesn't count, since the crystal absorbs at or near those wavelengths.", "Sunlight (AM1.5G) offers 43.1 mA/cm² above the band gap of 1.14 eV, of which a film 500 nm thick on a mirror, with no reflection at its front, absorbs 33.1 by direct transitions. With only the radiative loss of a perfect absorber with that gap, a film's efficiency would be 25.4%.", "The remaining notes are on the crystal's structure and ground state.", "Without a U, the gap in r²SCAN of a compound with moments on an open d shell can be several times too narrow."]}, "run_times": {"this_property": ["HSE06 single point with band energies (22 atoms, 24 k-points, bands at 4 k-points, spin-polarised): 2.0 min on 16 vCPUs (AMD EPYC).", "PBEsol+U single point, 6 runs (22 atoms, 9 k-points, spin-polarised): 13 to 25 s each on 4 vCPUs (AMD EPYC), summing to 1.9 min.", "PBEsol+U search for the lowest filling of the orbitals (22 atoms, 9 k-points, spin-polarised, light settings): 12 s on 4 vCPUs (AMD EPYC).", "HSE06 single point with band energies (22 atoms, 24 k-points, bands at 4 k-points, spin-polarised): 6.3 min on 32 vCPUs (AMD EPYC).", "r²SCAN single point with independent-particle optics, 2 runs (22 atoms, 96 k-points, spin-polarised): 52 s (1 k-point for the optics, 61 empty bands) and 25 min (116 empty bands) on 16 vCPUs (AMD EPYC).", "Together these used 11 vCPU-hours."]}}